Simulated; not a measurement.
{"formula": "Hg2MoO4", "space_group": "C2/c", "property": "Seebeck coefficient against doping and temperature", "of": {"carriers": "electrons"}, "method": {"name": "Boltzmann equation at a constant relaxation time, on HSE06's bands with spin–orbit coupling, as our own script fitted them to its levels and r²SCAN's", "program": "The DFT code and BoltzTraP2 26.3.1", "known_error": "In our only tests with gaps over 1 eV in r²SCAN, on three oxides and TiCoSb, whose gaps reach 2.2 eV, it fell short of all 14 measured coefficients, typically by a third."}, "notes": ["BoltzTraP2 interpolated the bands from 577 k-points that symmetry leaves distinct, and misses further points near the edges by about 3 meV.", "Each mass is that of one parabolic band with as many electrons and the same conductivity or Seebeck coefficient.", "The values without an axis are for grains of all orientations side by side. In so low a symmetry the axes are the conductivity's principal ones, which are found anew at each doping and temperature.", "While one sign of carrier conducts, the coefficient depends on how the relaxation time changes with energy, and not on its length. The second set of values has scattering in proportion to the density of states, which in doped crystals missed measurements by more, nearly always falling short, and sometimes had the wrong sign.", "The highest power factor is sought among the dopings of 10¹⁷ to 10²¹ per cm³ that give the coefficient the carriers' own sign, and leave the Fermi level within 0.5 eV of the gap.", "Doping only moves the Fermi level in the static crystal's bands, which is crude at 10²¹ per cm³. Phonon drag and polarons are left out, and whether the crystal can be so doped or so heated isn't calculated.", "The remaining notes are on the crystal's structure and ground state.", "The gap in r²SCAN+rVV10 is typically 20 to 30% too narrow, by our tests."], "values": {"net_doping_per_cm3": [1e+18, 1e+19, 1e+20, 1e+21], "seebeck_coefficient_microvolt_per_K": {"300 K": [-575, -378, -191, -58], "600 K": [-668, -470, -276, -108], "900 K": [-720, -521, -325, -142]}, "seebeck_coefficient_with_scattering_by_density_of_states_microvolt_per_K": {"300 K": [-507, -312, -143, -29], "600 K": [-615, -418, -227, -67], "900 K": [-669, -471, -276, -99]}, "seebeck_coefficient_by_axis_microvolt_per_K": {"best conducting": {"300 K": [-571, -374, -186, -59], "600 K": [-666, -468, -274, -108], "900 K": [-718, -520, -323, -141]}, "second": {"300 K": [-583, -386, -198, -42], "600 K": [-660, -462, -266, -83], "900 K": [-700, -502, -304, -171]}, "third": {"300 K": [-592, -396, -212, -71], "600 K": [-695, -497, -302, -132], "900 K": [-751, -553, -356, -115]}}, "conductivity_over_relaxation_time_1e18_per_ohm_m_s": {"300 K": [0.041, 0.41, 3.9, 32], "600 K": [0.035, 0.35, 3.4, 31], "900 K": [0.032, 0.32, 3.2, 29]}, "conductivity_over_relaxation_time_by_axis_1e18_per_ohm_m_s": {"best conducting": {"300 K": [0.092, 0.91, 8.5, 68], "600 K": [0.076, 0.76, 7.4, 66], "900 K": [0.069, 0.68, 6.8, 61]}, "second": {"300 K": [0.02, 0.2, 1.9, 15], "600 K": [0.017, 0.17, 1.7, 13], "900 K": [0.015, 0.15, 1.4, 13]}, "third": {"300 K": [0.012, 0.12, 1.2, 13], "600 K": [0.012, 0.12, 1.2, 13], "900 K": [0.013, 0.13, 1.3, 12]}}, "fermi_level_above_the_conduction_band_bottom_eV": {"300 K": [-0.11, -0.05, 0.02, 0.17], "600 K": [-0.27, -0.15, -0.03, 0.16], "900 K": [-0.46, -0.29, -0.1, 0.13]}, "conductivity_mass_in_electron_masses": {"300 K": [0.68, 0.69, 0.73, 0.88], "600 K": [0.8, 0.8, 0.82, 0.92], "900 K": [0.88, 0.88, 0.89, 0.98]}, "seebeck_mass_in_electron_masses": {"300 K": [1.9, 1.9, 1.9, 2.0], "600 K": [1.9, 1.9, 1.9, 2.0], "900 K": [1.9, 1.9, 1.9, 1.9]}, "highest_power_factor_over_relaxation_time_1e10_W_per_m_K2_s": {"300 K": 15, "600 K": 38, "900 K": 59}, "doping_at_that_power_factor_per_cm3": {"300 K": 2e+20, "600 K": 6e+20, "900 K": 8e+20}, "seebeck_coefficient_at_that_power_factor_microvolt_per_K": {"300 K": -152, "600 K": -145, "900 K": -159}, "gap_of_these_bands_eV": 2.46}, "structure": {"cell": {"a": 8.694, "b": 11.555, "c": 4.885, "beta": 114.48}, "sites": [["Hg", "8f", 0.1403, 0.1075, 0.4822], ["Mo", "4e", 0, 0.6016, 0.25], ["O", "8f", 0.1345, 0.451, 0.1444], ["O", "8f", 0.1433, 0.305, 0.6983]], "relaxed_in": "r²SCAN+rVV10", "starting_structure": "a calculated one from the Materials Project"}, "ground_state": {"method": "r²SCAN+rVV10", "program": "dft", "energy_above_hull_meV_per_atom": 0, "magnetic_order": "none"}, "notes_on_the_results": {"notes": ["The bands are r²SCAN's, corrected by a fit to HSE06's own levels at 41 k-points. Near the edges the fit misses a point that is left out of it by about 8 meV, on average.", "The bands have a gap of 2.46 eV, against a gap of 1.90 eV in r²SCAN with spin–orbit coupling.", "Within 0.3 eV of their bottom, the conduction bands have minima at a point near k = (0.63, 0, −0.39) (2 valleys). Here k is in the reciprocal axes of the conventional cell. Valleys with a barrier of under 15 meV between them count as one."]}, "run_times": {"this_property": ["r²SCAN single point (14 atoms, 45 k-points): 12 s on 4 vCPUs (Intel Xeon).", "r²SCAN single point (14 atoms, 200 k-points): 9 s on 16 vCPUs (AMD EPYC).", "r²SCAN single point with band energies (14 atoms, 45 k-points, bands at 95 k-points): 9 s on 16 vCPUs (AMD EPYC).", "r²SCAN single point with band energies, 4 runs (14 atoms, 45 k-points): from 11 s (bands at 32 k-points) to 21 s (bands at 43 k-points) on 4 vCPUs, summing to 67 s.", "r²SCAN+SOC single point with band energies, 10 runs (14 atoms, 45 k-points): from 12 s (bands at 11 k-points) to 35 s (bands at 88 k-points) on 16 vCPUs (AMD EPYC), summing to 4.3 min.", "Gaussian-process model of a hybrid's correction to the bands, 3 runs: 2 s each on 4 vCPUs, summing to 6 s.", "HSE06+SOC single point with band energies, 3 runs (14 atoms, 24 k-points, light settings): from 96 s to 2.3 min (both of those: bands at 9 k-points) on 16 vCPUs (AMD EPYC), summing to 5.5 min.", "BoltzTraP2, band interpolation and Boltzmann transport (14 atoms, 6 bands, 577 irreducible k-points): 6 s on 4 vCPUs (Intel Xeon).", "BoltzTraP2, band interpolation and search for valleys (14 atoms, 6 bands, 577 irreducible k-points): 5 s on 4 vCPUs (Intel Xeon).", "Together these used 2.8 vCPU-hours."]}}